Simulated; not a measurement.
{"formula": "CaAl12O19", "space_group": "P6_3mc", "property": "spontaneous polarisation and its reversal", "method": {"name": "r²SCAN, by the Berry phase along a path from a relaxed non-polar structure, at 0 K", "program": "The DFT code, with our own scripts for that structure, the path, the branch and the barrier", "known_error": "In our tests on 22 ferroelectric phases, the polarisation at 0 K was typically 28% from the one measured at finite temperature and usually too high, by half or more in all five with barriers under 5 meV per atom. At worst it was 6.6 times the measured one in SrBi₂Ta₂O₉ and 3.5 times in Sn₂P₂S₆, or 1.9 and 2.3 times other published values, which we took up only after seeing those misses. No measurement tests the barrier or the field."}, "notes": ["The polarisation is the change from the reference, a non-polar structure halfway to the reversed crystal, on the one branch that the Berry phase follows over 5 points of a path from there to the crystal, which are interpolated and not relaxed. It is the charge that this route carries, and one that moves other atoms, or turns whole molecules, can give another size or the opposite sign.", "The reference was relaxed with its symmetry held, and is given with its own axes, origin and order of sites.", "The shifts of the crystal's sites run from the reference to the crystal, and are measured from the mean of the O atoms.", "The reference is the top of the path. Another route could be easier.", "The ideal field comes from the path's steepest slope of the energy against the polarisation, with the whole crystal turning over at once. Real crystals switch at far lower fields, by moving the walls between domains, if they don't break down first.", "Of two far references that were found, DFT was given only the one that a learned potential, PET-OMat, chose after relaxing each itself. No value here is the potential's.", "References were sought only in the crystal's primitive cell. An antipolar order that needs a larger cell wasn't tried, and could lie far lower, even below the crystal.", "The remaining notes are on the crystal's structure and ground state.", "The gap in r²SCAN is typically 20 to 30% too narrow, by our tests."], "caution": "Some of these results are doubtful; see the notes after them.", "structure": {"cell": {"a": 5.557, "c": 21.905}, "sites": [["Ca", "2b", "1/3", "2/3", 0.0007], ["Al", "2a", 0, 0, 0.0143], ["Al", "2a", 0, 0, 0.2553], ["Al", "2b", "1/3", "2/3", 0.2832], ["Al", "2b", "1/3", "2/3", 0.4466], ["Al", "2b", "1/3", "2/3", 0.5644], ["Al", "2b", "1/3", "2/3", 0.7271], ["Al", "6c", 0.1677, 0.8323, 0.8645], ["Al", "6c", 0.1693, 0.8307, 0.1463], ["O", "2a", 0, 0, 0.1048], ["O", "2a", 0, 0, 0.4027], ["O", "2b", "1/3", "2/3", 0.2005], ["O", "2b", "1/3", "2/3", 0.8097], ["O", "6c", 0.1547, 0.8453, 0.7026], ["O", "6c", 0.1556, 0.8444, 0.3067], ["O", "6c", 0.1811, 0.8189, 0.5059], ["O", "6c", 0.4965, 0.5035, 0.9047], ["O", "6c", 0.497, 0.503, 0.1064]], "relaxed_in": "r²SCAN", "starting_structure": "a calculated one from the Alexandria database"}, "values": {"spontaneous_polarisation_μC_per_cm2": 3.4, "switching_barrier_upper_bound_meV_per_atom": 0.3, "polar_well_depth_upper_bound_meV_per_atom": 0.3, "ideal_switching_field_upper_bound_MV_per_cm": 2.5, "its_components_along_the_axes_μC_per_cm2": {"c": 3.4}, "quanta_between_branches_μC_per_cm2": {"c": 59.9}, "shifts_along_the_polarisation_Å": {"Ca": -0.1, "Al1": 0.2, "Al2": 0.01, "Al3": 0.0, "Al4": 0.01, "Al5": 0.01, "Al6": 0.01, "Al7": 0.0, "Al8": 0.02, "O1": 0.0, "O2": -0.06, "O3": 0.0, "O4": 0.0, "O5": 0.0, "O6": -0.02, "O7": 0.02, "O8": 0.0, "O9": 0.02}, "reference_band_gap_eV": 5.42, "reference_energy_above_the_crystal_meV_per_atom": 0.3, "reference_structure": {"space_group": "P6_3/mmc", "cell": {"a": 5.562, "c": 21.818}, "sites": [["Ca", "2c", "1/3", "2/3", 0.25], ["Al", "2a", 0, 0, 0], ["Al", "2b", 0, 0, 0.25], ["Al", "4f", "1/3", "2/3", 0.5283], ["Al", "4f", "1/3", "2/3", 0.6912], ["Al", "12k", 0.1683, 0.3366, 0.1095], ["O", "4e", 0, 0, 0.1501], ["O", "4f", "1/3", "2/3", 0.0546], ["O", "6h", 0.8184, 0.6368, 0.25], ["O", "12k", 0.155, 0.31, 0.5523], ["O", "12k", 0.4966, 0.9932, 0.1494]]}}, "ground_state": {"method": "r²SCAN", "program": "dft", "energy_above_hull_meV_per_atom": 2, "magnetic_order": "none"}, "notes_on_the_results": {"notes": ["So low a barrier is near the least that the calculation resolves, and heat or zero-point motion may leave the real crystal non-polar.", "The path has a gap at every point that was calculated.", "The search went on to far references, which take a large shear, or a shift of over 1.2 Å for some atom or 0.56 Å as a root mean square. Their paths' values are printed only for comparison, since a real crystal may well not switch by so long a route.", "A far one, in space group Cccm, lies 681 meV per atom above the crystal. Its unrelaxed path's barrier is 681 meV per atom, and it carries 3.4 μC/cm²."]}, "run_times": {"this_property": ["r²SCAN relaxation, 3 runs (64 atoms): from 22 s (30 k-points, 2 steps) to 44 s (16 k-points, 11 steps) on 16 vCPUs (Intel Xeon), summing to 94 s.", "r²SCAN single point, 2 runs (64 atoms): 15 s (60 k-points) and 21 s (98 k-points) on 16 vCPUs (AMD EPYC).", "r²SCAN single point with band energies, 4 runs (64 atoms): from 9 s (40 k-points, bands at 4 k-points) to 28 s (40 k-points, bands at 48 k-points) on 16 vCPUs, summing to 68 s.", "r²SCAN single point with Berry-phase polarisation, 16 runs (64 atoms, 50 k-points): 9 to 55 s each on 16 vCPUs, summing to 8.1 min.", "The learned potential PET-OMat, screening of polarisation-switching paths (64 atoms, 2 paths): 29 s on 4 vCPUs (Intel Xeon).", "Together these used 3.1 vCPU-hours."]}}